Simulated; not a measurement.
{"formula": "BiVO4", "space_group": "I4_1/a", "property": "each d shell's own U and V, and the gap and moments with them", "method": {"name": "linear response for U and V, starting from the crystal as relaxed in r²SCAN", "program": "dft", "settings": {"element": "V"}, "run_in": "PBEsol+U+V", "as_run": ["The DFT code calculated U and V by linear response in PBEsol, without spin and with no atom moved, and repeated that until they were self-consistent."], "by_quantity": ["band gap: PBEsol with its own U and V"], "in_general": "U, the repulsion within a d shell, and V, that with the ligands' p shells, come from their occupations' response to shifted levels, self-consistently in PBEsol, on the ground state's structure and magnetic order. A U belongs to its functional and orbitals, here the 2+ ions'. Gaps missed measured ones by 0.7 eV on average. A 3d oxide's valence top can be falsely O p, as in LiCoO₂. The DFT code calculates the states, their responses and each U and V. Our own scripts take means, gaps and orbitals' shares from its outputs, and the middle of any V that it gives only as a range.", "caveats": ["U and V are calculated, but the orbitals on which they act were chosen here partly for giving gaps nearer to some measured ones, perhaps including this crystal's."]}, "notes": ["The DFT code calculated U and V by linear response in PBEsol, without spin and with no atom moved, and repeated that until they were self-consistent."], "structure": {"origin_choice": 2, "cell": {"a": 5.121, "c": 11.624}, "sites": [["Bi", "4a", 0, 0.25, 0.125], ["V", "4b", 0, 0.25, 0.625], ["O", "16f", 0.1391, -0.001, 0.2963]], "relaxed_in": "r²SCAN", "starting_structure": "a calculated one from the Materials Project"}, "values": {"mean_U_by_linear_response_in_eV": 6.88, "mean_V_to_the_ligands_by_linear_response_in_eV": 1.64, "band_gap_by_PBEsol+U+V_in_eV": 3.04, "largest_moment_of_an_atom_by_PBEsol+U+V_in_μB": 0, "d_share_of_the_valence-band_top_by_PBEsol+U+V_in_%": 3}, "notes_on_the_results": {"notes": ["U: V 6.88 eV. V: V–O 1.64 eV at 1.72 Å.", "Raising the d levels of one V atom drives electrons out of its shell at 0.469 per eV with the potential held, and at 0.124 once the other electrons have responded. U is roughly the difference of those two rates' reciprocals.", "Occupations of the natural d orbitals, out of 1: V, 3.07 electrons, 0.35, 0.33 × 2, 0.27, 0.25 of each spin.", "Band gap: U and V give 3.04 eV, the same U alone gives 2.58 eV, and plain PBEsol gives 2.14 eV.", "Within 0.3 eV of the k-mesh's band edges, the valence band is 80% O p, 3% V d and 17% other orbitals, and the conduction band 61% V d, 6% O p and 33% other orbitals. Here d is counted on the 2+ ions' orbitals, and the other orbitals are all the rest, such as s bands and the other cations' empty shells."]}, "run_times": {"this_calculation": ["PBEsol+U+V self-consistent Hubbard parameters by DFPT with ground states and bands (12 atoms, 16 k-points, 16-point q-mesh): 73 s on 16 vCPUs (AMD EPYC)."]}}